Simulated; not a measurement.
{"formula": "CuCo3(PO4)4", "space_group": "Pm", "property": "orbital make-up of the electronic states", "method": {"name": "r²SCAN+U (U = 3 eV on Cu and 2.3 eV on Co), with Löwdin's projections of the states", "program": "our DFT code", "known_error": "In our tests on eleven compounds of Cr to Ni, VASP's U, which acts on other orbitals than our DFT code's, gave the d states 1 to 9 points more of the valence edge, in one made the lowest empty state another band's, and moved the d states' centre up by up to 0.4 eV and the anion's p down by up to 0.6 in the five where those were compared, while another choice of orbitals often changes a share by 10 to 60% of itself."}, "notes": ["Our DFT code projects the states on free atoms' orbitals, made orthogonal by Löwdin's method, and our own script averages over energy, so counts and shares are approximate.", "A shell's centre is the mean energy of the middle 80% of its filled states, over all its element's atoms, and its marks are the means around their 10% and 90% points. Its count includes its share of the bonds, so a formally empty shell has one too.", "What a shell has below the lowest energy that is counted, as in the 2s bands of N, O and F, is left out, so its count can be short.", "Energies are from the valence-band top, and states are counted down to −12 eV. A shell may have gaps between its marks, so its centre is a mean and needn't be a level. Weight in a distant band can pull a mark far out, and the centre too.", "The U lowers the filled states of the shell that it acts on and raises the empty ones, so these figures depend on its size.", "The shares of the highest filled and the lowest empty state are means over any states that are degenerate with them. Those within 0.3 eV can differ, since a flatter band nearby can outweigh that state.", "The rest of the states lies in shells that aren't named, such as most elements' outer s, or in no orbital, as between the atoms. Most metals' empty p shells aren't projected on, so their neighbours' counts and shares take in part of that weight.", "The remaining notes are on the crystal's structure and ground state.", "In our tests on oxides, the gap in r²SCAN with a U missed measured ones by 0.5 eV on average, and was about as often too wide as too narrow.", "r²SCAN+U can choose the wrong magnetic order, or give one to a crystal that really has none."], "caution": "The crystal's structure or ground state is in some doubt; see the notes after the results.", "structure": {"cell": {"a": 4.823, "b": 5.852, "c": 9.723, "beta": 92.43}, "sites": [["Cu", "1a", 0.0799, 0, -0.0218], ["Co", "1a", 0.3995, 0, 0.5075], ["Co", "1b", 0.5094, 0.5, 0.0693], ["Co", "1b", 0.9004, 0.5, 0.5495], ["P", "1a", 0.5441, 0, 0.1834], ["P", "1a", 0.8569, 0, 0.6801], ["P", "1b", 0.0276, 0.5, 0.8771], ["P", "1b", 0.325, 0.5, 0.376], ["O", "1a", 0.167, 0, 0.6561], ["O", "1a", 0.2276, 0, 0.1518], ["O", "1a", 0.5789, 0, 0.3409], ["O", "1a", 0.8225, 0, 0.8364], ["O", "1b", 0.0865, 0.5, 0.7238], ["O", "1b", 0.2647, 0.5, 0.2223], ["O", "1b", 0.6405, 0.5, 0.4046], ["O", "1b", 0.7229, 0.5, 0.901], ["O", "2c", 0.1946, 0.3019, 0.9514], ["O", "2c", 0.1831, 0.2953, 0.448], ["O", "2c", 0.6772, 0.2129, 0.1207], ["O", "2c", 0.6977, 0.2039, 0.6123]], "relaxed_in": "r²SCAN+U (U = 3 eV on Cu and 2.3 eV on Co)", "starting_structure": "a calculated one from the Materials Project"}, "values": {"filled_shells": {"Cu 3d": {"electrons_per_atom": 9.1, "centre_eV": -3.76, "lower_mark_eV": -6.2, "upper_mark_eV": -1.6}, "Co 3d": {"electrons_per_atom": 6.8, "centre_eV": -4.71, "lower_mark_eV": -7.2, "upper_mark_eV": -1.2}, "P 3p": {"electrons_per_atom": 1.0, "centre_eV": -5.16, "lower_mark_eV": -6.9, "upper_mark_eV": -2.4}, "O 2p": {"electrons_per_atom": 5.0, "centre_eV": -3.05, "lower_mark_eV": -6.8, "upper_mark_eV": -0.6}}, "shares_within_0.3_eV_of_the_valence_band_top_percent": {"O 2p": 89, "Co 3d": 8, "Cu 3d": 1, "the rest": 2}, "shares_within_0.3_eV_of_the_conduction_band_bottom_percent": {"O 2p": 51, "Cu 3d": 37, "Co 3d": 5, "P 3p": 1, "the rest": 6}, "shares_of_the_highest_filled_state_percent": {"O 2p": 83, "Co 3d": 13, "P 3p": 1, "the rest": 2}, "shares_of_the_lowest_empty_state_percent": {"O 2p": 46, "Cu 3d": 39, "Co 3d": 7, "P 3p": 1, "the rest": 7}}, "ground_state": {"method": "r²SCAN+U", "program": "our DFT code", "energy_above_hull_meV_per_atom": 84, "magnetic_order": "antiferromagnetic", "kind_of_order_is_decided_in_this_method": false}, "notes_on_the_results": {"notes": ["The remaining notes are on the crystal's structure and ground state.", "The crystal's relaxation moved far from the starting structure.", "In its magnetic order, a distortion shifts atoms by up to 0.01 Å, which is averaged out in the structure that is given.", "The electrons with a U may settle in several states, and this is the lowest that a search found in this cell."]}, "run_times": {"this_property": ["Our DFT code, r²SCAN+U single point with density of states (48 atoms, 48 k-points, 384-point k-mesh for the density of states, spin-polarised): 11 min on 16 vCPUs (AMD EPYC)."]}}